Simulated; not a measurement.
{"property": "core-level binding energies and their shifts (XPS)", "surface": "β-Si₃N₄(0001) with 6.0 OH and 6.0 NH per nm²", "species": "Hf(NMe2)4 (tetrakis(dimethylamido)hafnium), after a reaction on the surface. It has become C8H25HfN4 (with H from the slab, bonded to the surface's O). Within the slab 1 O–H bond opened.", "structure_from": "r²SCAN+rVV10 in our DFT code relaxed it, after a search with a learned potential. That search was for the whole adsorbate and met this product on the way, so other products may lie lower, and the barrier to it wasn't calculated. In that functional it lies at -2.04 eV from the clean slab and the free adsorbate.", "series": ["Core levels of the products of the adsorption of compounds of Hf on β-Si₃N₄(0001) with 6.0 OH and 6.0 NH per nm², changing the ligands", "Core levels of the products of the adsorption of the compounds M(NMe2)4 on β-Si₃N₄(0001) with 6.0 OH and 6.0 NH per nm², changing the central atom M", "Core levels of the products of the adsorption of Hf(NMe2)4 on β-Si₃N₄(0001), changing how the surface is ended"], "slab": "The slab was cut from the bulk crystal, with five atomic planes. Its lowest layers are held at the bulk's places, and their cut bonds are capped with H. Its top was annealed with the learned potential PET-MAD-S 1.6, and r²SCAN+rVV10 then chose among several forms. Here its cell has 45 Si, 64 N, 60 H, 9 O, Hf and 8 C in all, on 1.50 nm², which makes 0.67 of the added species per nm². The crystal's own narrow channels run straight through the slab, to its held back. Its lowest empty level lies at its back. The clean face is metastable, as a rearranged form of a slab of 150 atoms lies about 5.2 eV lower in r²SCAN+rVV10.", "definition": "A binding energy is the energy that takes one electron out of that atom's core shell, with the other electrons relaxed and the nuclei held, as in the main line of an X-ray photoelectron spectrum (XPS). It counts from the clean face's vacuum level, with the substrate's own lines held where they are on the clean face, as spectra are aligned in practice. A measured spectrum counts from the sample's Fermi level, and so lies several eV lower, so it's the distances between the lines here, the substrate's included, that compare with one. A shift is this line less the other, so that a positive one is a higher binding energy. Its initial-state part is the change in the depth of the shell's Kohn–Sham level without a hole, and its final-state part is the rest, which is negative where the hole is better screened. Satellites, multiplets and vibrations are left out.", "method": "Plane-wave PAW DFT in VASP 6.6.1, in r²SCAN, HSE06 and PBEsol, all on that one structure, with a cutoff of 450 eV, real-space projectors, Gaussian smearing of 0.05 eV, the Γ point, and the Coulomb kernel cut off across the vacuum. The PAW files are Si_GW, N_GW, H, O, Hf_sv_GW and C. Each energy is the difference of two self-consistent total energies, with and without the hole (ΔSCF). The hole is spherical and has no spin, and the rest of the core is frozen. The runs have no spin. The electron leaves the slab. Our own classical correction turns the thin slab, with a hole in every cell, into a thick solid with one hole. It treats the hole as a charge in a layered dielectric (after Komsa and Pasquarello, Phys. Rev. Lett. 110, 095505, 2013), whose permittivity is the slab's own answer to a field in r²SCAN. With a hole the bands' fillings are held, with few or no empty bands, so VASP's warnings of too few bands and of their order are expected. The energy is minimised until a step gains under 3 meV, or for at most 16 steps (twice, if those still gain over 30), in PBEsol from the ground state's orbitals, and then in each other functional from the last one's. That aims at the state which grows out of the ground state, though where the hole pulls an empty level down, electrons can drift into it. Charges are Bader's, from critic2, and count the hole's own. They're only a rough guide to a shift, since a hole makes its atom's basin swell, and the border between two atoms of one element moves easily. So a species' gain of Bader electrons overstates what the hole draws from the slab, most of all where its atom is bonded to the surface. A bond here is a distance within about 0.4 Å of the sum of two covalent radii.", "scale": "The calculation gives only differences, so each functional is made to match one measured line of each element, which no shift depends on: Hf 4f7/2 at 14.2 eV from the Fermi level in hafnium (as given by the X-Ray Data Booklet), with HSE06 made to match r²SCAN on HfCl4 gas instead; N 1s at 405.52 eV in NH3 gas (as given by Jana and Herbert, 2023); C 1s at 290.84 eV in CH4 gas (as given by Wang and Chong, 2025); O 1s at 539.9 eV in H2O gas (as given by Ozaki et al., 2016); Si 2p3/2 at 107.1 eV in SiH4 gas (our estimate from the 107.3 eV that Ozaki et al., 2016 give for Si 2p, which we take for the doublet's centre). ", "known_errors": "Our lab check was on OH, water and small molecules on oxides, half of them on TiO₂. r²SCAN missed 14 measured shifts between two lines of one element in one sample by 0.30 eV on average, or 11% of their mean size (HSE06 by 0.31 eV and PBEsol by 0.29 eV), and by 1.1 at most, and had the right sign in 14 of the 14 of 0.2 eV or more. It missed 4 distances between lines of unlike elements by 0.34 eV on average, or 0.16% (HSE06 by 0.26 eV and PBEsol by 0.53 eV), and by 0.5 at most. That met our own marks. It had no case like this one, with such a species on this sort of substrate, so these values' errors may be larger. A transition metal's own line in a compound is less sure: r²SCAN missed 6 measured shifts of Ti, Cr, Fe and Co between gases by 0.45 eV on average, or 18% (HSE06 by 0.30 eV). The scale of Hf is set in a metallic crystal, and carries over to other materials less well. On such scales r²SCAN's binding energies of gases were off from measurements by -0.1 to +0.1 eV for Sn, -1.2 to -0.3 eV for Ti, -1.1 to -0.3 eV for Cr, +0.3 to +0.4 eV for Fe and +0.2 to +0.9 eV for Co (at most 0.3%), and no other element was tested. A distance between such a line and another element's has that error too, and shifts between like compounds should be surer. On the molecules by which we chose the PAW files, r²SCAN's shifts differed on average from those of all-electron PySCF, whose whole core relaxes, by 0.04 eV for Hf (2%; 3 molecules; 0.25 eV in the final-state part alone), 0.04 eV for N (1%; 8 molecules; 0.02 eV in the final-state part alone), 0.05 eV for C (1%; 10 molecules; 0.03 eV in the final-state part alone), 0.03 eV for O (2%; 8 molecules; 0.05 eV in the final-state part alone) and 0.18 eV for Si (7%; 6 molecules; 0.11 eV in the final-state part alone). In tests on a few insulators and semiconductors, a line moved by 0.03 eV on average and 0.16 at most with the holes twice as far apart, at the same coverage (21 holes, in PBEsol); by 0.03 eV on average and 0.10 at most with a thicker slab (9 holes, in PBEsol); by 0.01 eV on average and 0.08 at most with a finer k-mesh (15 holes, in PBEsol); by 0.03 eV on average and 0.13 at most with a cutoff of 600 eV and exact projectors (9 holes, in r²SCAN). Between our thin slabs of one compound, the distance of the substrate's own lines from each other varies by up to about 0.4 eV (0.7 in SrTiO₃). No shift of a surface species from a free molecule was checked against measurements, and such a one also has the error of the face's vacuum level. The lines are for this coverage, and include the field of the species in the other cells. In three PBEsol tests outside metals, a quarter of the coverage moved a line by 0.14 to 0.37 eV, or 14 to 27% of the species' change to the vacuum level. A line also depends on its structure: bonds 0.02 Å shorter moved one molecule's Hf 4f by 0.22 eV.", "substrate": {"about": "Its own lines are of a hole on one atom near the clean slab's middle, which is only 4 Å under its outermost atoms, moved by their initial-state shifts to the mean of that element's atoms there.", "binding_energy_eV": {"Si 2p3/2": {"r²SCAN": 107.09, "HSE06": 107.14, "PBEsol": 106.93}, "N 1s": {"r²SCAN": 402.82, "HSE06": 402.9, "PBEsol": 402.92}}, "standard_deviation_of_those_atoms'_levels_in_r²SCAN_eV": {"Si": 0.03, "N": 0.1}, "electronic_permittivity_in_the_slab's_middle_in_r²SCAN": 4.1, "change_of_the_vacuum_level_from_the_clean_face's_in_r²SCAN_eV": -0.64}, "lines": [{"line": "Hf 4f7/2", "atom": "Hf1", "which_is": "Hf in C8H25HfN4, bonded to 4 N, and to O of the surface", "atoms_like_it_with_itself": 1, "bond_lengths_ang": {"N": [2.01, 2.04, 2.1, 2.32], "surface O": [2.16]}, "height_over_the_clean_face's_outermost_heavy_atom_ang": 2.2, "binding_energy_eV": {"r²SCAN": 20.66, "HSE06": 20.67, "PBEsol": 20.33}, "shifts": [{"from": "free Hf(NMe2)4's Hf bonded to 4 N", "eV": {"r²SCAN": 0.46, "HSE06": 0.48, "PBEsol": 0.41}, "initial-state_part_in_r²SCAN_eV": 1.25, "final-state_part_in_r²SCAN_eV": -0.79}], "in_r²SCAN": {"bader_charge_without_and_with_the_hole_e": [2.4, 2.4], "species'_gain_of_bader_electrons_with_the_hole": 0.14, "correction_for_the_hole's_images_already_included_eV": 2.53}}, {"line": "N 1s", "atom": "N2", "which_is": "N in C8H25HfN4, bonded to H, 2 C and Hf", "atoms_like_it_with_itself": 1, "bond_lengths_ang": {"H": [1.02], "C": [1.48, 1.48], "Hf": [2.32]}, "hydrogen_bonds": ["donated to O, 2.17 Å from the H"], "height_over_the_clean_face's_outermost_heavy_atom_ang": 2.1, "binding_energy_eV": {"r²SCAN": 405.75, "HSE06": 405.86, "PBEsol": 405.77}, "shifts": [{"from": "the substrate's own line", "eV": {"r²SCAN": 2.92, "HSE06": 2.96, "PBEsol": 2.86}, "initial-state_part_in_r²SCAN_eV": 2.03, "final-state_part_in_r²SCAN_eV": 0.89}, {"from": "free Hf(NMe2)4's N bonded to 2 C and Hf", "eV": {"r²SCAN": 2.79, "HSE06": 2.86, "PBEsol": 2.64}, "initial-state_part_in_r²SCAN_eV": 3.08, "final-state_part_in_r²SCAN_eV": -0.29}], "in_r²SCAN": {"bader_charge_without_and_with_the_hole_e": [-1.22, -1.22], "species'_gain_of_bader_electrons_with_the_hole": 0.08, "correction_for_the_hole's_images_already_included_eV": 2.47}}, {"line": "C 1s", "atom": "C3", "which_is": "C in C8H25HfN4, bonded to 3 H and N", "atoms_like_it_with_itself": 6, "bond_lengths_ang": {"H": [1.09, 1.1, 1.1], "N": [1.44]}, "height_over_the_clean_face's_outermost_heavy_atom_ang": 2.9, "binding_energy_eV": {"r²SCAN": 290.69, "HSE06": 290.72, "PBEsol": 290.65}, "shifts": [{"from": "free Hf(NMe2)4's C bonded to 3 H and N (the mean of 8 such atoms, at 290.92 eV in r²SCAN, which lie from 290.85 to 290.98)", "eV": {"r²SCAN": -0.22, "HSE06": -0.22, "PBEsol": -0.24}, "initial-state_part_in_r²SCAN_eV": 0.57, "final-state_part_in_r²SCAN_eV": -0.79}], "in_r²SCAN": {"bader_charge_without_and_with_the_hole_e": [0.38, -0.75], "species'_gain_of_bader_electrons_with_the_hole": 0.07, "range_of_the_like_atoms'_initial-state_shifts_from_this_one_eV": [-0.16, 0.33], "correction_for_the_hole's_images_already_included_eV": 2.54}}, {"line": "C 1s", "atom": "C4", "which_is": "C in C8H25HfN4, bonded to 3 H and N", "atoms_like_it_with_itself": 2, "bond_lengths_ang": {"H": [1.09, 1.09, 1.09], "N": [1.48]}, "height_over_the_clean_face's_outermost_heavy_atom_ang": 2.4, "binding_energy_eV": {"r²SCAN": 291.43, "HSE06": 291.47, "PBEsol": 291.34}, "shifts": [{"from": "free Hf(NMe2)4's C bonded to 3 H and N (the mean of 8 such atoms, at 290.92 eV in r²SCAN, which lie from 290.85 to 290.98)", "eV": {"r²SCAN": 0.51, "HSE06": 0.53, "PBEsol": 0.44}, "initial-state_part_in_r²SCAN_eV": 1.31, "final-state_part_in_r²SCAN_eV": -0.8}], "in_r²SCAN": {"bader_charge_without_and_with_the_hole_e": [0.28, -0.8], "species'_gain_of_bader_electrons_with_the_hole": 0.07, "range_of_the_like_atoms'_initial-state_shifts_from_this_one_eV": [0.0, 0.12], "correction_for_the_hole's_images_already_included_eV": 2.48}}, {"line": "N 1s", "atom": "N5", "which_is": "N in C8H25HfN4, bonded to 2 C and Hf", "atoms_like_it_with_itself": 3, "bond_lengths_ang": {"C": [1.45, 1.45], "Hf": [2.04]}, "height_over_the_clean_face's_outermost_heavy_atom_ang": 2.1, "binding_energy_eV": {"r²SCAN": 402.85, "HSE06": 402.89, "PBEsol": 403.0}, "shifts": [{"from": "the substrate's own line", "eV": {"r²SCAN": 0.03, "HSE06": -0.01, "PBEsol": 0.09}, "initial-state_part_in_r²SCAN_eV": -0.32, "final-state_part_in_r²SCAN_eV": 0.35}, {"from": "free Hf(NMe2)4's N bonded to 2 C and Hf", "eV": {"r²SCAN": -0.11, "HSE06": -0.11, "PBEsol": -0.13}, "initial-state_part_in_r²SCAN_eV": 0.74, "final-state_part_in_r²SCAN_eV": -0.85}], "in_r²SCAN": {"bader_charge_without_and_with_the_hole_e": [-1.29, -1.19], "species'_gain_of_bader_electrons_with_the_hole": 0.09, "range_of_the_like_atoms'_initial-state_shifts_from_this_one_eV": [-0.35, 0.03], "correction_for_the_hole's_images_already_included_eV": 2.49}}, {"line": "O 1s", "atom": "O6", "which_is": "surface O bonded to Si, and to Hf of the species", "atoms_like_it_with_itself": 1, "bond_lengths_ang": {"Si": [1.6], "species Hf": [2.16]}, "hydrogen_bonds": ["accepted from N, 1.89 Å from the H"], "height_over_the_clean_face's_outermost_heavy_atom_ang": 0.1, "binding_energy_eV": {"r²SCAN": 535.75, "HSE06": 535.73, "PBEsol": 535.82}, "in_r²SCAN": {"bader_charge_without_and_with_the_hole_e": [-1.55, -0.89], "correction_for_the_hole's_images_already_included_eV": 2.27}}], "agreement_of_the_functionals": {"shifts_whose_sign_they_agree_on": 6, "shifts_whose_sign_they_disagree_on": 0, "other_shifts_within_0.1_eV_of_zero_in_one_or_more": 1, "their_mean_span": "0.09 eV, or 9% of the shifts' mean size"}, "clean_face's_top_atoms'_binding_energies_in_r²SCAN_eV": ["O bonded to H and Si, 0.0 Å deep: 537.84", "N bonded to H and 2 Si, 1.4 Å deep: 403.61", "N bonded to 3 Si, 1.2 Å deep: 402.98", "N bonded to 3 Si, 2.8 Å deep: 403.04"], "structure": {"about": "In Å, with z along the outward normal. The atoms with lines are numbered, and the rest of the species and the slab's nearest atoms follow.", "cell_ang": [[13.158, 0.0, 0.0], [-6.579, 11.395, 0.0], [0.0, 0.0, 25.0]], "atoms": ["Hf1 0.00 0.00 0.00", "N2 -1.20 -1.98 -0.12", "C3 -0.55 3.02 0.69", "C4 -0.32 -3.14 0.16", "N5 2.04 -0.11 -0.10", "O6 -0.20 -0.18 -2.15", "H -1.52 -2.11 -1.08", "C 2.57 -1.42 -0.46", "C 2.94 0.65 0.74", "H 3.62 -1.34 -0.77", "H 2.54 -2.15 0.37", "H 2.02 -1.85 -1.30", "H 3.22 0.11 1.65", "H 2.47 1.59 1.04", "H 3.87 0.90 0.21", "C -2.41 1.63 0.05", "N -0.98 1.75 0.16", "H -2.69 0.64 -0.35", "H -2.92 1.72 1.03", "H -2.84 2.38 -0.62", "H -0.94 3.19 1.71", "H -0.88 3.85 0.06", "H 0.54 3.06 0.75", "C -2.40 -2.05 0.74", "H 0.48 -3.21 -0.58", "H -0.90 -4.07 0.13", "H 0.12 -3.02 1.15", "H -3.09 -1.25 0.49", "H -2.90 -3.01 0.60", "H -2.08 -1.95 1.78", "C 0.91 -1.15 2.80", "N 0.00 -0.29 2.08", "C -0.94 0.28 3.01", "H 1.67 -1.58 2.15", "H 1.43 -0.61 3.61", "H 0.38 -1.99 3.30", "H -1.65 0.95 2.51", "H -1.53 -0.49 3.53", "H -0.43 0.86 3.80", "Si -0.63 0.70 -3.42", "H 0.07 -1.95 -2.75", "O 4.64 -0.06 -2.19", "O -2.04 -3.87 -2.24", "O -2.02 3.72 -2.23", "H 3.92 -2.15 -2.87", "H -3.44 -0.02 -2.42", "H -2.84 -3.35 -2.48", "H 1.99 0.35 -2.83", "H -2.63 1.71 -2.90", "H 3.88 0.53 -2.28", "H 3.13 -3.92 -2.24", "O 2.23 -4.26 -2.14", "H -2.76 4.35 -2.40", "O -4.31 -0.42 -2.20", "N -0.02 -2.54 -3.58", "N 0.02 2.31 -3.35", "N -0.21 -0.09 -4.93", "N -2.34 0.96 -3.52", "Si -1.01 -3.91 -3.52", "N 2.41 0.96 -3.53", "N 4.24 -2.84 -3.54", "Si 0.50 -1.66 -4.95", "O 2.18 3.41 -2.18"]}, "run_times": ["the ground state of a slab in VASP, in PBEsol and then r²SCAN and then HSE06, with its answer to a field (187 atoms): 1,684 s on 16 vCPUs (AMD EPYC).", "a core hole of a slab in VASP, in PBEsol and then r²SCAN and then HSE06, 6 runs (187 atoms): 1,178 to 1,667 s each on 16 vCPUs (AMD EPYC, Intel Xeon)."]}